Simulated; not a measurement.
{"material": "amorphous SiO₂/largely crystalline HfO₂ with an oxide layer of 75% Pb and 25% Ta", "family": "dipole layers between amorphous silica and largely crystalline hafnia", "design": {"dopant": "Pb", "codopant": "Ta", "share": 25}, "added_cations_1e14_per_cm2": {"Pb": 5.44, "Ta": 1.81}, "method": "Learned potentials made this structure. NEP89 quenched the two films, and PET-MAD relaxed them, and then, with every mass set to 25 u, melted the middle of the stack at 5000 K, held it at 3200 K for 4.5 ps, cooled it to 1400 K in 9 ps and then to 100 K, and relaxed it. r²SCAN at 500 eV (PAW, Γ point, dipole correction) then relaxed it for up to 12 steps, towards 0.12 eV/Å. Atoms tagged 0 stayed where the potentials put them, and those tagged 2 moved as one body. The undoped stacks' and crystalline oxides' values were calculated beforehand in the DFT code, with the same PAW files. A threshold shift is the vacuum step of a blank, which is the same stack with a layer of HfO₂, less this stack's.", "check_against_measurements": "This method missed its check: for six elements, differences between mean shifts were 0.32 V off, where 0.25 was allowed and predicting no change gives 0.44. That supports a large change's direction, and not its size. The other quantities are unchecked. No measured shift was compared for Pb.", "limits": "There is no silicon channel, gate metal or fixed charge, and the layer was put at the interface by hand. The potentials have no explicit long-range electrostatics. PET-MAD's energies favour large dipoles more than r²SCAN's do, so it probably exaggerates differences between layers. The slab's free faces can set its gap. The melt's height is fixed by an assumed volume for each oxide, which the added thickness mostly repeats.", "note": "This is one small glass. Its step scatters from glass to glass by 0.6 to 1.2 V, depending on the layer, so only the mean of many is a prediction. A state's shares are as the DFT code divides it among the atoms, and another division would give other shares.", "zero_of_the_shifts": "The blank only adds HfO₂ to HfO₂, which should shift nothing, yet its vacuum step lies 0.26 ± 0.05 V from that of the stack with no layer, for an unknown cause. So the zero of these shifts is unsure by about that much, and those from the blank were mostly more negative than the measured ones.", "threshold_shift_of_all_cells_V": {"mean": -0.718, "standard_error": 0.073, "cells": 128, "mean_from_the_stack_with_no_layer": -0.453}, "r2SCAN": {"vacuum_step_hafnia_less_silica_eV": -1.139, "slab_gap_eV": 3.562, "highest_filled_state_shares": {"O": 0.86, "Si": 0.01, "Hf": 0.01, "Ta": 0.0, "Pb": 0.12}, "lowest_empty_state_shares": {"O": 0.37, "Si": 0.0, "Hf": 0.11, "Ta": 0.05, "Pb": 0.47}, "threshold_shift_V": -0.538, "largest_force_left_eV_per_angstrom": 0.108, "dopants": {"Pb": {"effective_coordination_number": 3.05, "oxygen_bond_angstrom": 2.29, "share_of_its_oxygens_on_Si": 0.37, "share_of_its_oxygens_on_Hf": 0.47}, "Ta": {"effective_coordination_number": 5.29, "oxygen_bond_angstrom": 1.978, "share_of_its_oxygens_on_Si": 0.18, "share_of_its_oxygens_on_Hf": 0.45}}, "Si_O_Si_bridges": 45, "oxygens_on_one_Si": 6, "O_O_bonds": 0}, "structure_from_the_learned_potentials": {"cell_angstrom": [10.5, 10.5, 30.0], "elements": "O O O O Si O O Si Si Si O O Si O O O O Si Si O O O O O Si Si O Si O O O O O Si Si Si O Si Si Si Si O O O O O O Si O O O O O O O O O O Si Si Si O O Si O O Si O O O Si O O O Hf O O Hf O O O Hf O O Hf O Hf Hf O O O O Hf Hf Hf O O O Hf Hf O O O O O O O Hf Hf Hf Hf O O Hf Hf O O O O Hf O O Hf Hf O Hf O Hf O O O Hf O O O O O O Hf O O O O O Ta O O Pb O O O Pb O Pb Pb Pb O O Ta Pb O O O", "tags": "0100101111100111011011101001101010000000011100100110101000010000011011102121121212222122211211122112222222111111122211111211211212121212222212111111111111111111111", "positions_angstrom": [[6.782, 2.084, 7.59], [9.228, 8.558, 10.791], [2.41, 1.189, 8.387], [6.141, 0.869, 5.35], [9.898, 5.969, 13.98], [6.708, 7.78, 6.618], [5.296, 7.625, 12.155], [10.41, 0.805, 11.612], [9.712, 4.702, 9.679], [6.045, 8.817, 12.994], [10.308, 2.197, 12.448], [4.824, 8.987, 5.471], [7.979, 6.825, 7.037], [4.705, 2.235, 12.064], [4.772, 6.108, 9.967], [0.433, 4.042, 10.553], [10.348, 5.186, 8.272], [2.434, 0.327, 9.788], [8.496, 7.379, 9.943], [9.706, 1.882, 7.992], [1.357, 0.788, 10.9], [7.701, 8.783, 12.968], [9.298, 6.082, 10.445], [5.014, 4.557, 7.787], [5.113, 0.857, 11.268], [10.426, 5.354, 6.656], [1.465, 5.712, 6.205], [0.597, 3.596, 12.086], [2.149, 9.293, 9.399], [2.702, 5.34, 8.482], [8.44, 3.741, 9.737], [10.083, 3.88, 6.1], [4.138, 4.844, 12.612], [9.359, 0.531, 8.827], [7.016, 2.098, 5.977], [4.957, 0.007, 6.078], [5.346, 5.989, 5.528], [6.513, 0.741, 8.447], [1.21, 9.049, 8.11], [5.143, 7.518, 6.138], [9.977, 2.309, 6.446], [6.934, 7.466, 10.273], [0.364, 9.689, 18.866], [2.727, 4.594, 15.332], [9.336, 6.486, 6.161], [7.905, 10.429, 8.466], [3.825, 0.282, 10.541], [2.366, 6.455, 7.355], [0.948, 1.643, 6.111], [5.67, 10.284, 12.345], [6.15, 1.137, 10.018], [7.331, 5.355, 7.226], [9.88, 7.414, 13.183], [8.602, 1.874, 5.637], [3.849, 3.69, 10.16], [1.222, 7.476, 7.901], [6.362, 3.542, 5.577], [3.753, 7.246, 7.001], [2.174, 0.802, 6.791], [5.888, 6.522, 11.078], [5.979, 4.816, 6.507], [10.334, 9.829, 8.386], [5.356, 10.391, 7.676], [4.13, 4.898, 9.103], [1.809, 9.721, 6.763], [10.321, 4.715, 13.003], [3.708, 3.55, 11.796], [3.577, 0.885, 5.971], [9.339, 0.866, 10.406], [6.68, 5.33, 11.755], [9.216, 8.686, 12.4], [8.545, 7.534, 8.356], [7.729, 5.647, 22.823], [9.517, 4.286, 20.644], [2.477, 6.766, 23.12], [2.52, 4.315, 20.664], [9.47, 1.803, 21.013], [9.479, 1.514, 23.121], [9.408, 9.59, 20.954], [7.727, 8.173, 22.631], [1.897, 3.03, 16.961], [4.227, 4.182, 24.22], [4.219, 2.926, 22.637], [5.977, 8.139, 24.583], [2.477, 1.517, 23.121], [9.472, 7.059, 20.981], [5.979, 6.765, 23.115], [4.226, 9.432, 24.218], [2.48, 5.332, 24.65], [4.407, 9.796, 18.959], [10.075, 10.068, 12.631], [0.724, 8.172, 22.634], [7.701, 8.359, 20.557], [2.653, 0.473, 19.072], [4.237, 3.182, 20.435], [5.98, 5.331, 24.644], [0.725, 2.923, 22.639], [7.691, 9.759, 18.973], [6.024, 0.468, 19.457], [5.978, 1.515, 23.12], [9.478, 2.887, 24.592], [2.475, 8.139, 24.589], [5.977, 0.079, 24.646], [2.478, 0.081, 24.648], [4.227, 0.4, 22.828], [7.727, 2.923, 22.636], [7.985, 4.442, 18.57], [9.542, 5.831, 19.269], [7.78, 3.185, 20.454], [0.781, 3.141, 20.435], [4.263, 8.403, 20.516], [6.056, 4.319, 20.433], [7.747, 6.97, 19.086], [0.727, 9.428, 24.218], [7.728, 9.427, 24.217], [9.478, 0.078, 24.648], [0.653, 6.071, 15.006], [2.458, 9.538, 20.548], [5.976, 7.024, 20.919], [9.377, 0.449, 19.49], [0.549, 1.719, 18.986], [7.728, 0.398, 22.83], [2.559, 5.843, 19.279], [5.994, 5.828, 19.022], [9.477, 8.136, 24.586], [0.686, 8.516, 20.581], [0.766, 7.113, 19.172], [7.729, 4.181, 24.216], [5.964, 1.819, 20.989], [9.476, 5.33, 24.646], [4.339, 1.796, 18.945], [0.728, 4.18, 24.223], [2.49, 1.809, 20.849], [5.976, 2.89, 24.588], [6.002, 9.575, 20.904], [0.728, 0.396, 22.828], [0.73, 5.645, 22.83], [2.476, 2.89, 24.593], [9.479, 6.764, 23.116], [4.219, 8.175, 22.634], [2.326, 0.255, 17.181], [4.226, 5.649, 22.829], [7.719, 1.744, 19.057], [8.48, 5.757, 14.793], [1.12, 4.762, 16.548], [2.158, 6.251, 17.27], [2.553, 7.045, 20.975], [0.534, 1.353, 16.604], [9.765, 6.128, 17.256], [4.31, 7.025, 19.002], [0.811, 4.57, 18.786], [7.504, 3.365, 11.654], [5.655, 8.536, 14.533], [0.663, 7.992, 16.99], [4.151, 3.214, 16.55], [7.261, 7.811, 15.884], [6.528, 5.902, 16.917], [9.922, 3.804, 16.226], [8.127, 4.602, 16.533], [3.226, 6.26, 13.98], [2.166, 3.269, 12.299], [4.201, 4.506, 18.682], [7.145, 3.237, 16.044]]}, "structure_after_r2SCAN": {"cell_angstrom": [10.5, 10.5, 30.0], "elements": "O O O O Si O O Si Si Si O O Si O O O O Si Si O O O O O Si Si O Si O O O O O Si Si Si O Si Si Si Si O O O O O O Si O O O O O O O O O O Si Si Si O O Si O O Si O O O Si O O O Hf O O Hf O O O Hf O O Hf O Hf Hf O O O O Hf Hf Hf O O O Hf Hf O O O O O O O Hf Hf Hf Hf O O Hf Hf O O O O Hf O O Hf Hf O Hf O Hf O O O Hf O O O O O O Hf O O O O O Ta O O Pb O O O Pb O Pb Pb Pb O O Ta Pb O O O", "tags": "0100101111100111011011101001101010000000011100100110101000010000011011102121121212222122211211122112222222111111122211111211211212121212222212111111111111111111111", "positions_angstrom": [[6.782, 2.084, 7.59], [9.308, 8.645, 10.693], [2.41, 1.189, 8.387], [6.141, 0.869, 5.35], [10.327, 6.237, 13.886], [6.708, 7.78, 6.618], [5.449, 7.611, 12.162], [10.452, 0.953, 11.57], [9.8, 4.747, 9.719], [6.207, 8.848, 12.944], [10.357, 2.36, 12.382], [4.824, 8.987, 5.471], [7.979, 6.825, 7.037], [4.784, 2.262, 12.047], [4.835, 6.093, 9.96], [0.594, 4.165, 10.542], [10.348, 5.186, 8.272], [2.457, 0.34, 9.786], [8.558, 7.415, 9.938], [9.706, 1.882, 7.992], [1.397, 0.879, 10.875], [7.863, 8.802, 12.886], [9.374, 6.136, 10.458], [5.014, 4.557, 7.787], [5.15, 0.874, 11.251], [10.426, 5.354, 6.656], [1.465, 5.712, 6.205], [0.746, 3.714, 12.073], [2.146, 9.306, 9.407], [2.702, 5.34, 8.482], [8.577, 3.738, 9.812], [10.083, 3.88, 6.1], [4.252, 4.93, 12.494], [9.359, 0.531, 8.827], [7.016, 2.098, 5.977], [4.957, 0.007, 6.078], [5.346, 5.989, 5.528], [6.513, 0.741, 8.447], [1.21, 9.049, 8.11], [5.143, 7.518, 6.138], [9.977, 2.309, 6.446], [7.001, 7.485, 10.279], [0.902, 10.29, 18.575], [3.387, 5.291, 15.257], [9.336, 6.486, 6.161], [7.905, 10.429, 8.466], [3.844, 0.301, 10.551], [2.366, 6.455, 7.355], [0.948, 1.643, 6.111], [5.762, 10.284, 12.282], [6.164, 1.164, 9.997], [7.331, 5.355, 7.226], [10.2, 7.6, 12.994], [8.602, 1.874, 5.637], [3.87, 3.671, 10.132], [1.222, 7.476, 7.901], [6.362, 3.542, 5.577], [3.753, 7.246, 7.001], [2.174, 0.802, 6.791], [5.983, 6.486, 11.055], [5.979, 4.816, 6.507], [10.334, 9.829, 8.386], [5.356, 10.391, 7.676], [4.13, 4.898, 9.103], [1.809, 9.721, 6.763], [10.598, 4.881, 13.007], [3.804, 3.594, 11.778], [3.577, 0.885, 5.971], [9.354, 0.929, 10.393], [6.808, 5.312, 11.719], [9.376, 8.799, 12.293], [8.545, 7.534, 8.356], [8.541, 6.51, 22.673], [10.328, 5.11, 20.546], [3.289, 7.63, 22.97], [3.288, 5.145, 20.532], [10.287, 2.635, 20.852], [10.291, 2.378, 22.971], [10.213, 10.435, 20.831], [8.539, 9.037, 22.481], [2.64, 3.716, 16.904], [5.039, 5.046, 24.07], [5.031, 3.789, 22.486], [6.789, 9.002, 24.432], [3.289, 2.381, 22.971], [10.259, 7.895, 20.82], [6.791, 7.628, 22.964], [5.038, 10.295, 24.068], [3.292, 6.196, 24.499], [5.235, 10.617, 18.823], [10.134, 10.219, 12.585], [1.536, 9.036, 22.483], [8.488, 9.171, 20.397], [3.522, 1.34, 18.908], [5.029, 4.013, 20.315], [6.792, 6.194, 24.493], [1.537, 3.787, 22.488], [8.459, 10.546, 18.839], [6.839, 1.278, 19.334], [6.79, 2.379, 22.969], [10.29, 3.751, 24.441], [3.287, 9.003, 24.439], [6.789, 0.943, 24.496], [3.29, 0.945, 24.497], [5.039, 1.264, 22.677], [8.539, 3.786, 22.485], [8.751, 5.189, 18.543], [10.319, 6.608, 19.145], [8.587, 3.984, 20.336], [1.573, 3.915, 20.299], [5.04, 9.233, 20.355], [6.841, 5.138, 20.348], [8.525, 7.746, 18.935], [1.539, 10.292, 24.068], [8.54, 10.291, 24.066], [10.29, 0.941, 24.498], [1.16, 6.411, 14.784], [3.187, 10.367, 20.279], [6.76, 7.868, 20.772], [10.161, 1.223, 19.331], [1.435, 2.358, 18.917], [8.54, 1.262, 22.679], [3.337, 6.644, 19.127], [6.752, 6.614, 18.944], [10.289, 9.0, 24.436], [1.446, 9.306, 20.392], [1.552, 7.844, 19.034], [8.541, 5.045, 24.066], [6.772, 2.649, 20.848], [10.288, 6.194, 24.495], [5.167, 2.64, 18.787], [1.54, 5.043, 24.072], [3.34, 2.646, 20.724], [6.788, 3.754, 24.437], [6.797, 10.402, 20.779], [1.54, 1.26, 22.678], [1.542, 6.509, 22.679], [3.288, 3.753, 24.443], [10.291, 7.628, 22.966], [5.031, 9.039, 22.483], [3.149, 0.94, 17.061], [5.038, 6.512, 22.678], [8.537, 2.535, 18.938], [8.964, 6.142, 14.774], [1.797, 5.424, 16.478], [2.849, 6.944, 17.117], [3.345, 7.894, 20.818], [1.364, 1.989, 16.466], [10.529, 6.798, 17.115], [5.08, 7.839, 18.858], [1.567, 5.285, 18.657], [7.571, 3.329, 11.67], [5.876, 8.626, 14.496], [1.359, 8.717, 16.805], [4.932, 4.054, 16.46], [7.712, 8.297, 15.712], [7.192, 6.461, 16.878], [10.582, 4.361, 16.287], [8.8, 5.116, 16.533], [3.439, 6.678, 13.58], [2.283, 3.283, 12.321], [4.971, 5.316, 18.586], [7.79, 3.738, 16.139]]}, "run_times": ["melt and quench of 2 cells with the learned potential PET-MAD, 64 runs (163 atoms): 2,686 to 6,185 s each on 4 vCPUs (AMD EPYC).", "r²SCAN relaxation, 128 runs (163 atoms): 104 to 767 s each on 16 vCPUs (AMD EPYC, Intel Xeon).", "HSE06 single point, 4 runs (163 atoms): 394 to 766 s each on 16 vCPUs (AMD EPYC, Intel Xeon)."]}